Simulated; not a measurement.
{"series": "Competing phases: rutile TiO₂ with n times 1 Zn for Ti and 2 Ta for Ti, in the lowest arrangement found, stress-free", "what_changes": "the share", "about": "These values are gathered from the members' own records, and the series may have further members that aren't given here. A pair of members is compared in the methods that have both. The methods disagree on it if two put it in opposite orders, each by more than any stated margin, and it's otherwise too close to tell if one is within that margin. Signs are counted likewise. A percentage is null where the mean size is within the margin. Agreement between methods doesn't show that they're right.", "quantities": [{"quantity": "the anatase phase's energy over the rutile one's, in meV per formula unit", "methods_and_checks": [{"for": ["n = 0"], "about": "DFT in VASP at 0 K, in small ordered cells, from structures that the learned potential PET-MAD proposed. Each functional has its own relaxations, but for HSE06, which is on the r²SCAN+rVV10 structures. Of the checks against measurements that bear on such cells, r²SCAN+rVV10 passed none and missed 1, as the members' records say. Every method here puts undoped anatase, brookite and α-PbO₂-type TiO₂ below rutile, though all three are measured to lie above it."}, {"for": ["n = 1 in 16 formula units, Ti₁₃ZnTa₂O₃₂", "n = 1 in 8 formula units, Ti₅ZnTa₂O₁₆", "n = 2 in 12 formula units, Ti₆Zn₂Ta₄O₂₄", "n = 4 in 12 formula units, Zn₄Ta₈O₂₄"], "about": "DFT in VASP at 0 K, in small ordered cells, from structures that the learned potential PET-MAD proposed. Each functional has its own relaxations, but for HSE06, which is on the r²SCAN+rVV10 structures. Of the checks against measurements that bear on such cells, r²SCAN+rVV10 passed none and missed 1, as the members' records say. A doped cell is one arrangement in one shape of cell, either of which can decide the sign of a change. Every method here puts undoped anatase, brookite and α-PbO₂-type TiO₂ below rutile, though all three are measured to lie above it."}], "members": [{"member": "n = 0", "r²SCAN+rVV10": -4.3, "PBEsol": -62.8, "LDA": -34.6, "HSE06": -91.3}, {"member": "n = 1 in 16 formula units, Ti₁₃ZnTa₂O₃₂", "r²SCAN+rVV10": 17.5, "PBEsol": -42.7, "LDA": -14.0, "HSE06": -76.6}, {"member": "n = 1 in 8 formula units, Ti₅ZnTa₂O₁₆", "note": "As the cell repeats, its added Ta and Zn atoms form an endless network of sites under 4.7 Å apart.", "r²SCAN+rVV10": 31.0, "PBEsol": -30.8, "LDA": -0.1, "HSE06": -63.8}, {"member": "n = 2 in 12 formula units, Ti₆Zn₂Ta₄O₂₄", "note": "As the cell repeats, its added Ta and Zn atoms form an endless network of sites under 4.7 Å apart.", "r²SCAN+rVV10": 39.5, "PBEsol": -22.3, "LDA": 9.0, "HSE06": -57.6}, {"member": "n = 4 in 12 formula units, Zn₄Ta₈O₂₄", "note": "As the cell repeats, its added Ta and Zn atoms form an endless network of sites under 4.7 Å apart.", "r²SCAN+rVV10": 137.0, "PBEsol": 65.2, "LDA": 106.7, "HSE06": 29.4}], "agreement": {"margin": 1.5, "all methods": {"on_each_member's_sign": {"agree": 2, "disagree": 3}, "on_each_pair's_order": {"agree": 10, "disagree": 0}}, "PBEsol against r²SCAN+rVV10": {"on_each_member's_sign": {"agree": 2, "disagree": 3}, "on_each_pair's_order": {"agree": 10, "disagree": 0}, "mean_difference": -62.8, "mean_absolute_difference_as_percent_of_the_mean_size": 137.0, "mean_absolute_difference_in_changes_between_members_as_percent_of_their_mean_size": 9.3}, "LDA against r²SCAN+rVV10": {"on_each_member's_sign": {"agree": 3, "disagree": 1, "too_close_to_tell": 1}, "on_each_pair's_order": {"agree": 10, "disagree": 0}, "mean_difference": -30.7, "mean_absolute_difference_as_percent_of_the_mean_size": 67.0, "mean_absolute_difference_in_changes_between_members_as_percent_of_their_mean_size": 1.1}, "HSE06 against r²SCAN+rVV10": {"on_each_member's_sign": {"agree": 2, "disagree": 3}, "on_each_pair's_order": {"agree": 10, "disagree": 0}, "mean_difference": -96.1, "mean_absolute_difference_as_percent_of_the_mean_size": 209.6, "mean_absolute_difference_in_changes_between_members_as_percent_of_their_mean_size": 14.5}}}, {"quantity": "the α-PbO₂-type phase's energy over the rutile one's, in meV per formula unit", "methods_and_checks": [{"for": ["n = 0"], "about": "DFT in VASP at 0 K, in small ordered cells, from structures that the learned potential PET-MAD proposed. Each functional has its own relaxations, but for HSE06, which is on the r²SCAN+rVV10 structures. Of the checks against measurements that bear on such cells, r²SCAN+rVV10 passed none and missed 1, as the members' records say. Every method here puts undoped anatase, brookite and α-PbO₂-type TiO₂ below rutile, though all three are measured to lie above it."}, {"for": ["n = 1 in 16 formula units, Ti₁₃ZnTa₂O₃₂", "n = 1 in 8 formula units, Ti₅ZnTa₂O₁₆", "n = 2 in 12 formula units, Ti₆Zn₂Ta₄O₂₄", "n = 4 in 12 formula units, Zn₄Ta₈O₂₄"], "about": "DFT in VASP at 0 K, in small ordered cells, from structures that the learned potential PET-MAD proposed. Each functional has its own relaxations, but for HSE06, which is on the r²SCAN+rVV10 structures. Of the checks against measurements that bear on such cells, r²SCAN+rVV10 passed none and missed 1, as the members' records say. A doped cell is one arrangement in one shape of cell, either of which can decide the sign of a change. Every method here puts undoped anatase, brookite and α-PbO₂-type TiO₂ below rutile, though all three are measured to lie above it."}], "members": [{"member": "n = 0", "r²SCAN+rVV10": -26.6, "PBEsol": -22.4, "LDA": -28.5, "HSE06": -6.2}, {"member": "n = 1 in 16 formula units, Ti₁₃ZnTa₂O₃₂", "r²SCAN+rVV10": -27.0, "PBEsol": -21.6, "LDA": -28.5, "HSE06": -10.8}, {"member": "n = 1 in 8 formula units, Ti₅ZnTa₂O₁₆", "note": "As the cell repeats, its added Ta and Zn atoms form an endless network of sites under 4.7 Å apart.", "r²SCAN+rVV10": -28.7, "PBEsol": -23.4, "LDA": -30.0, "HSE06": -11.4}, {"member": "n = 2 in 12 formula units, Ti₆Zn₂Ta₄O₂₄", "note": "As the cell repeats, its added Ta and Zn atoms form an endless network of sites under 4.7 Å apart.", "r²SCAN+rVV10": -19.6, "PBEsol": -14.4, "LDA": -20.7, "HSE06": -6.5}, {"member": "n = 4 in 12 formula units, Zn₄Ta₈O₂₄", "note": "As the cell repeats, its added Ta and Zn atoms form an endless network of sites under 4.7 Å apart.", "r²SCAN+rVV10": 20.3, "PBEsol": 24.0, "LDA": 19.1, "HSE06": 31.6}], "agreement": {"margin": 1.5, "all methods": {"on_each_member's_sign": {"agree": 5, "disagree": 0}, "on_each_pair's_order": {"agree": 6, "disagree": 0, "too_close_to_tell": 4}}, "PBEsol against r²SCAN+rVV10": {"on_each_member's_sign": {"agree": 5, "disagree": 0}, "on_each_pair's_order": {"agree": 8, "disagree": 0, "too_close_to_tell": 2}, "mean_difference": 4.76, "mean_absolute_difference_as_percent_of_the_mean_size": 19.5, "mean_absolute_difference_in_changes_between_members_as_percent_of_their_mean_size": 4.3}, "LDA against r²SCAN+rVV10": {"on_each_member's_sign": {"agree": 5, "disagree": 0}, "on_each_pair's_order": {"agree": 7, "disagree": 0, "too_close_to_tell": 3}, "mean_difference": -1.4, "mean_absolute_difference_as_percent_of_the_mean_size": 5.7, "mean_absolute_difference_in_changes_between_members_as_percent_of_their_mean_size": 1.8}, "HSE06 against r²SCAN+rVV10": {"on_each_member's_sign": {"agree": 5, "disagree": 0}, "on_each_pair's_order": {"agree": 7, "disagree": 0, "too_close_to_tell": 3}, "mean_difference": 15.7, "mean_absolute_difference_as_percent_of_the_mean_size": 64.1, "mean_absolute_difference_in_changes_between_members_as_percent_of_their_mean_size": 21.3}}}]}